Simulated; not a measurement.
{"molecule": "Zr(NEtMe)3", "what": "How tris(ethylmethylamido)zirconium ionises, takes up an electron and breaks into ions, in the gas", "formula": "C9H24N3Zr", "ligands": {"NEtMe": "ethylmethylamido"}, "about": "Each species is calculated as one molecule in vacuum, in its lowest form found. Molecules are chosen to fill series, and some have never been made.", "series": ["The ions of M(NEtMe)3, in the gas", "The ions of ZrX3, in the gas", "The ions of ZrCl₃₋ₙ(NEtMe)ₙ, in the gas", "The ions of Zr(NEtMe)ₙ, in the gas", "Ions by the loss of NEtMe from M(NEtMe)3, in the gas", "Ions by the loss of X from ZrX3, in the gas", "Ions by the loss of NEtMe from Zr(NEtMe)ₙ, in the gas"], "method": {"program": "PySCF 2.15.1, with density fitting. Our own code converges most of its orbitals, by direct minimisation, moves the atoms, and does some of its sums in a faster order.", "structures": "Relaxed in ωB97X-D3(BJ) and def2-TZVP (def2-SVP on C and H past 12 atoms), with core potentials beyond Kr, and with diffuse s and p functions for an anion. Differences of its forces gave the harmonic vibrations. Hirshfeld's charges and spins rest on spherical, spin-restricted Hartree–Fock atoms in their ground configurations, with fractional fillings.", "search": "A neutral's shapes, conformers and spins were searched with the learned potential OrbMol-v2, and then with DFT. Each ion was relaxed in its likely spins, first in def2-SVP, from the neutral's structure, from forms that the potential proposed and, with up to 8 atoms, from stretched and bent ones. It's the lowest form that any start reached, even if its bonds changed. Other isomers weren't searched for, and may lie lower.", "energies": "Differences of single points on those structures, with all electrons and scalar relativity (X2C), in x2c-TZVPPall with diffuse s, p and d functions (on H, x2c-TZVPall with a diffuse s). Each electronic state is the lowest found in ωB97X-D3(BJ), and the other methods start from it. Open shells are unrestricted, and so is a singlet where that was found to lower it. The main method is ωB97M-V, whose VV10 term is added after convergence, and B2GP-PLYP is a double hybrid. Each species has the spin that is lowest in ωB97M-V, unless all three other functionals put another lower. PBE0, and r²SCAN more so, tend to spread a hole or an extra electron too widely, which makes such ions too stable. An anion counts only if it holds its electron, in ωB97M-V and at its own structure, since the energy of one that doesn't depends on the basis.", "shared_terms": "Every method's value includes the same spin–orbit shift, from two-component X2C with Boettger's screening, in a split-valence basis, with 30% exact and 70% non-collinear Slater exchange, whose spin part is scaled where a transition metal's spin would otherwise change. In tests that scaling itself lowered a state by up to 0.14 eV (2% of an ionisation energy), and which states had it isn't recorded. The shift can also miss much of a degenerate level's lowering, which matters most in small radicals of heavy metals. Adiabatic values and thresholds are for 0 K, with the same unscaled zero-point energies. Vertical ones have none. An affinity is positive where the anion lies below the neutral.", "neutrals_whose_search_was_refined_in_PBE0-D3(BJ)_in_dft": ["Zr(NEtMe)3", "NEtMe"]}, "checks_against_measurements": ["On 24 measured vertical ionisation energies of transition metals' compounds (d⁰ and d¹⁰ halides and oxides, metallocenes and two carbonyls), ωB97M-V is off by a mean of 0.22 eV (2.3%), which passes the limit of 5% that was set beforehand, as do its trends. It had no case like this one, so this counts as unchecked.", "On 23 measured adiabatic ionisation energies of transition metals' compounds (small oxides, carbonyls, Cp compounds and three monofluorides), ωB97M-V is off by a mean of 0.22 eV (2.9%), which passes the limit of 5% that was set beforehand, as do its trends. It had no case like this one, so this counts as unchecked.", "On 36 measured adiabatic electron affinities of transition metals' compounds (mostly oxides and carbonyls, with only two halides), ωB97M-V is off by a mean of 0.20 eV (9.8%), which passes the limit of 12% that was set beforehand, as do its trends. It had no case like this one, so this counts as unchecked.", "On 14 measured vertical detachment energies (two thirds of them of metal halides' closed-shell anions), ωB97M-V is off by a mean of 0.13 eV (2.7%), but that is too few to judge. It gave no value for 1 more. Its mean signed error is -2.0%, and its largest is 0.22 eV. Its differences between related molecules are 17% off, and 5 of the 5 that are clearly not zero have the right sign. The other methods' mean errors are PBE0-D3(BJ) 11.1% on 14, r²SCAN-D4 15.0% on 14, B2GP-PLYP-D3(BJ) 5.4% on 14, CCSD(T) 1.2% on 14.", "On 16 measured thresholds of dissociative ionisation (of halomethanes, three hydrides and three carbonyls), ωB97M-V is off by a mean of 0.25 eV (2.1%), which passes the limit of 3% that was set beforehand, as do its trends. It had no case like this one, so this counts as unchecked.", "Vertical affinities and the other thresholds have no check of their own."], "check_of_the_search": "120 of these molecules, of up to 25 atoms, were drawn at random and calculated again from other starts, with twice the search. Of 63 main-group ones, 59 kept their ionisation energies and adiabatic affinity within 0.05 eV (about 0.5% of an ionisation energy), and in 1 a value changed by over 0.2 eV or only one search found the ion. Of 57 with a transition metal, 54 kept their ionisation energies and adiabatic affinity within 0.05 eV (about 0.5% of an ionisation energy), and in none a value changed by over 0.2 eV or only one search found the ion.", "check_in_a_second_code": "Psi4 1.11 repeated ωB97M-V's single points for 56 small molecules drawn at random, from its own first guess and with no search for the electronic state. Of 99 adiabatic ionisation energies and affinities, 88 agree within 0.02 eV (about 0.2% of an ionisation energy, or 1% of an affinity), and 9 differ by over 0.1 eV. In 8 of those Psi4's total energies are the higher, as they would be if it stopped in a higher state. The median difference is 0.3 meV. ", "doubts": ["Some of these results are doubtful; see the notes after them."], "ionisation": {"vertical_ionisation_energy": {"eV": {"ωB97M-V": 5.16, "PBE0-D3(BJ)": 5.13, "r²SCAN-D4": 5.11, "B2GP-PLYP-D3(BJ)": 5.04}, "agreement": "They agree on its sign, and span 0.12 eV (2% of ωB97M-V's).", "of_which_eV": {"spin–orbit": 0.0}}, "adiabatic_ionisation_energy": {"the_ion_is": "rearranged", "eV": {"ωB97M-V": 4.74, "PBE0-D3(BJ)": 4.71, "r²SCAN-D4": 4.74, "B2GP-PLYP-D3(BJ)": 4.62}, "agreement": "They agree on its sign, and span 0.12 eV (3% of ωB97M-V's).", "of_which_eV": {"zero-point": 0.06, "spin–orbit": 0.0}}, "the_ion's_relaxation_from_the_neutral's_structure_in_ωB97M-V_eV": -0.47, "the_orbital_that_is_emptied_in_ωB97M-V": {"percent_on": {"Zr 4d": 60, "Zr 5s": 28, "beyond the free atoms' filled and partly filled shells": 5}, "rms_radius_Å": 1.8, "without_that_electron_it_is_a": "singlet"}, "notes": ["Zr(NEtMe)3⁺ has 2 new Zr–C contacts at a bonding distance (2.74 Å).", "A spectrum is unlikely to show the adiabatic value, since that form is so unlike the neutral, and a barrier may lie between them.", "In the search's def2-SVP, the lowest form with the neutral's bonds is a triplet 2.5 eV higher, which may not be a minimum."]}, "attachment": {"adiabatic_electron_affinity": {"eV": {"ωB97M-V": 0.1, "PBE0-D3(BJ)": 0.07, "r²SCAN-D4": 0.08, "B2GP-PLYP-D3(BJ)": 0.21}, "agreement": "They agree on its sign, and span 0.14 eV (140% of ωB97M-V's).", "of_which_eV": {"zero-point": 0.08, "spin–orbit": 0.0}}, "anion's_vertical_detachment_energy": {"eV": {"ωB97M-V": 0.12, "PBE0-D3(BJ)": 0.08, "r²SCAN-D4": 0.08, "B2GP-PLYP-D3(BJ)": 0.22}, "agreement": "They agree on its sign, and span 0.14 eV (117% of ωB97M-V's).", "of_which_eV": {"spin–orbit": 0.0}}, "the_extra_electron's_orbital_in_the_relaxed_anion_in_ωB97M-V": {"percent_on": {"Zr 4d": 55, "Zr 5s": 34, "beyond the free atoms' filled and partly filled shells": 6}, "rms_radius_Å": 2.6, "without_that_electron_it_is_a": "doublet"}, "notes": ["At the neutral's structure, Zr(NEtMe)3⁻ isn't bound in these calculations, so no vertical affinity is given."]}, "breaking": {"a_threshold_is": "The least energy that an electron has to bring, for two parts at rest in their lowest forms. An ion can appear later than that, since no barrier or rate of breaking is calculated, and attachment happens only at the molecule's resonances, which aren't calculated either. A negative threshold means that the step gives out energy. To break a bond into neutrals or an ion pair, an electron usually has to excite the molecule first, which can take several eV more than the energy given. Only the breaks that are listed were calculated, and another, such as one within a ligand or the loss of H2 or HX, may need less.", "breaks": [{"parts": [{"species": "Zr(NEtMe)2", "name": "bis(ethylmethylamido)zirconium", "spins": {"Zr(NEtMe)2": "singlet", "Zr(NEtMe)2⁺": "doublet", "Zr(NEtMe)2⁻": "doublet"}, "in_ωB97M-V_eV": {"adiabatic ionisation energy, to Zr(NEtMe)2⁺ (rearranged)": 5.06, "adiabatic electron affinity": 0.36}, "notes": ["Zr(NEtMe)2⁺ has 2 new Zr–C contacts at a bonding distance (2.63 Å).", "In the search's def2-SVP, the lowest form with the neutral's bonds is a doublet 0.5 eV higher, which may not be a minimum."]}, {"species": "NEtMe", "name": "ethylmethylaminyl radical", "spins": {"NEtMe": "doublet", "NEtMe⁺": "singlet", "NEtMe⁻": "singlet"}, "in_ωB97M-V_eV": {"adiabatic ionisation energy, to NEtMe⁺ (rearranged)": 5.19, "adiabatic electron affinity": 0.57}, "notes": ["NEtMe⁺ has 1 stretched or broken C–H bond (1.97 Å) and 1 new N–H contact at a bonding distance (1.02 Å).", "In the search's def2-SVP, the lowest form with the neutral's bonds is a triplet 3.6 eV higher, which may not be a minimum."]}], "thresholds": [{"bond dissociation energy at 0 K": "Zr(NEtMe)3 → Zr(NEtMe)2 + NEtMe", "eV": {"ωB97M-V": 3.8, "PBE0-D3(BJ)": 3.74, "r²SCAN-D4": 3.65, "B2GP-PLYP-D3(BJ)": 3.96}, "agreement": "They agree on its sign, and span 0.31 eV (8% of ωB97M-V's).", "of_which_eV": {"zero-point": -0.1, "spin–orbit": 0.0}}, {"dissociative ionisation": "e⁻ + Zr(NEtMe)3 → Zr(NEtMe)2⁺ (rearranged) + NEtMe + 2 e⁻", "eV": {"ωB97M-V": 8.85, "PBE0-D3(BJ)": 8.73, "r²SCAN-D4": 8.66, "B2GP-PLYP-D3(BJ)": 8.9}, "agreement": "They agree on its sign, and span 0.24 eV (3% of ωB97M-V's).", "of_which_eV": {"zero-point": -0.08, "spin–orbit": 0.0}, "dissociation_energy_of_Zr(NEtMe)3⁺_into_these_in_ωB97M-V_eV": 4.11}, {"dissociative ionisation": "e⁻ + Zr(NEtMe)3 → Zr(NEtMe)2 + NEtMe⁺ (rearranged) + 2 e⁻", "eV": {"ωB97M-V": 8.99, "PBE0-D3(BJ)": 9.02, "r²SCAN-D4": 9.01, "B2GP-PLYP-D3(BJ)": 9.13}, "agreement": "They agree on its sign, and span 0.14 eV (2% of ωB97M-V's).", "of_which_eV": {"zero-point": 0.03, "spin–orbit": 0.0}, "dissociation_energy_of_Zr(NEtMe)3⁺_into_these_in_ωB97M-V_eV": 4.24}, {"dissociative attachment": "e⁻ + Zr(NEtMe)3 → Zr(NEtMe)2⁻ + NEtMe", "eV": {"ωB97M-V": 3.44, "PBE0-D3(BJ)": 3.41, "r²SCAN-D4": 3.31, "B2GP-PLYP-D3(BJ)": 3.66}, "agreement": "They agree on its sign, and span 0.35 eV (10% of ωB97M-V's).", "of_which_eV": {"zero-point": -0.16, "spin–orbit": 0.0}, "dissociation_energy_of_Zr(NEtMe)3⁻_into_these_in_ωB97M-V_eV": 3.54}, {"dissociative attachment": "e⁻ + Zr(NEtMe)3 → Zr(NEtMe)2 + NEtMe⁻", "eV": {"ωB97M-V": 3.23, "PBE0-D3(BJ)": 3.25, "r²SCAN-D4": 3.15, "B2GP-PLYP-D3(BJ)": 3.39}, "agreement": "They agree on its sign, and span 0.24 eV (7% of ωB97M-V's).", "of_which_eV": {"zero-point": -0.19, "spin–orbit": 0.0}, "dissociation_energy_of_Zr(NEtMe)3⁻_into_these_in_ωB97M-V_eV": 3.33}, {"ion pair": "e⁻ + Zr(NEtMe)3 → Zr(NEtMe)2⁺ (rearranged) + NEtMe⁻ + e⁻", "eV": {"ωB97M-V": 8.29, "PBE0-D3(BJ)": 8.24, "r²SCAN-D4": 8.15, "B2GP-PLYP-D3(BJ)": 8.33}, "agreement": "They agree on its sign, and span 0.18 eV (2% of ωB97M-V's).", "of_which_eV": {"zero-point": -0.16, "spin–orbit": 0.0}}]}], "notes": ["In ωB97M-V the lowest dissociative ionisation here is e⁻ + Zr(NEtMe)3 → Zr(NEtMe)2⁺ (rearranged) + NEtMe + 2 e⁻, at 8.85 eV. It's the lowest in the other methods too.", "In ωB97M-V the lowest dissociative attachment here is e⁻ + Zr(NEtMe)3 → Zr(NEtMe)2 + NEtMe⁻, at 3.23 eV. It's the lowest in the other methods too."]}, "structures": [{"species": "Zr(NEtMe)3", "spin": "doublet", "⟨S²⟩_in_ωB97M-V": 0.75, "in_ωB97X-D3(BJ)": {"parts": [{"part": "Zr", "count": 1, "Hirshfeld_charge_e": 0.44, "Hirshfeld_spin": 0.86}, {"part": "NEtMe", "count": 1, "distances_Å": {"Zr–N": 2.058}, "Hirshfeld_charge_e": -0.15, "Hirshfeld_spin": 0.04}, {"part": "NEtMe", "count": 2, "distances_Å": {"Zr–N": 2.035}, "Hirshfeld_charge_e": -0.14, "Hirshfeld_spin": 0.04}], "angles_degrees": {"N–Zr–N": [111, 114, 118]}, "zero_point_energy_eV": 9.012, "atoms_Å": "Zr 0.000 0.000 0.000; C -2.291 0.464 2.100; C -2.521 -0.928 1.519; N -1.586 -1.231 0.452; C -1.829 -2.530 -0.142; H -3.031 0.697 2.881; H -1.291 0.557 2.556; H -2.382 1.235 1.314; H -3.562 -0.998 1.143; H -2.441 -1.682 2.332; H -2.838 -2.596 -0.597; H -1.090 -2.743 -0.931; H -1.753 -3.344 0.606; C 3.331 -0.801 -0.976; C 2.310 -0.996 -2.088; N 0.973 -0.632 -1.671; C -0.020 -0.822 -2.716; H 3.059 -1.388 -0.085; H 4.333 -1.115 -1.307; H 3.388 0.256 -0.675; H 2.608 -0.398 -2.973; H 2.322 -2.055 -2.420; H -0.073 -1.876 -3.057; H -1.032 -0.550 -2.352; H 0.174 -0.188 -3.602; C 1.107 -1.376 3.052; C 1.647 0.029 2.815; N 1.238 0.542 1.528; C 1.840 1.814 1.177; H 0.006 -1.391 3.029; H 1.464 -2.065 2.270; H 1.433 -1.764 4.030; H 1.310 0.703 3.631; H 2.755 0.012 2.876; H 1.552 2.635 1.862; H 1.513 2.132 0.161; H 2.947 1.763 1.154"}}, {"species": "Zr(NEtMe)3⁺", "spin": "singlet", "spins_relaxed": ["singlet", "triplet"], "starts_relaxed": {"by the learned potential": 40, "by DFT": 3}, "in_ωB97X-D3(BJ)": {"parts": [{"part": "Zr", "count": 1, "Hirshfeld_charge_e": 0.68}, {"part": "NEtMe", "count": 3, "distances_Å": {"Zr–N": 1.989}, "Hirshfeld_charge_e": 0.11}], "angles_degrees": {"N–Zr–N": [106]}, "zero_point_energy_eV": 9.068, "atoms_Å": "Zr 0.000 0.000 0.000; C -2.541 0.663 -0.779; C -2.412 1.419 0.550; N -1.059 1.287 1.086; C -0.781 2.125 2.238; H -2.437 -0.433 -0.654; H -3.530 0.811 -1.235; H -1.824 1.040 -1.542; H -2.643 2.486 0.375; H -3.164 1.037 1.264; H -0.936 3.194 2.004; H -1.440 1.867 3.086; H 0.261 1.985 2.559; C 1.476 1.890 -1.325; C 2.462 1.419 -0.248; N 1.898 0.306 0.513; C 2.828 -0.336 1.423; H 1.218 1.075 -2.037; H 1.910 2.678 -1.955; H 0.557 2.334 -0.893; H 3.399 1.100 -0.740; H 2.715 2.267 0.414; H 3.182 0.371 2.194; H 2.334 -1.177 1.931; H 3.714 -0.721 0.886; C 0.470 -2.220 -1.534; C -0.037 -2.843 -0.226; N -0.460 -1.801 0.708; C -1.132 -2.292 1.897; H -0.313 -1.603 -2.030; H 1.397 -1.632 -1.391; H 0.725 -2.989 -2.275; H -0.889 -3.508 -0.456; H 0.758 -3.474 0.212; H -1.441 -1.447 2.528; H -2.030 -2.881 1.635; H -0.466 -2.941 2.492"}}, {"species": "Zr(NEtMe)3⁻", "spin": "singlet", "spins_relaxed": ["singlet", "triplet"], "electronic_energies_of_other_low_spins_over_this_one_eV": {"triplet": {"ωB97M-V": 0.34, "PBE0-D3(BJ)": 0.24, "r²SCAN-D4": 0.23, "B2GP-PLYP-D3(BJ)": 0.54}}, "starts_relaxed": {"by the learned potential": 72, "by DFT": 6}, "in_ωB97X-D3(BJ)": {"parts": [{"part": "Zr", "count": 1, "Hirshfeld_charge_e": 0.16}, {"part": "NEtMe", "count": 2, "distances_Å": {"Zr–N": 2.076}, "Hirshfeld_charge_e": -0.38}, {"part": "NEtMe", "count": 1, "distances_Å": {"Zr–N": 2.087}, "Hirshfeld_charge_e": -0.4}], "angles_degrees": {"N–Zr–N": [115, 120, 125]}, "zero_point_energy_eV": 8.936, "atoms_Å": "Zr 0.000 0.000 0.000; C -2.192 0.123 2.650; C -2.773 -0.717 1.518; N -1.845 -0.850 0.429; C -2.351 -1.687 -0.633; H -2.924 0.263 3.464; H -1.299 -0.367 3.070; H -1.888 1.116 2.278; H -3.725 -0.254 1.169; H -3.055 -1.718 1.918; H -3.285 -1.284 -1.087; H -1.609 -1.781 -1.447; H -2.566 -2.722 -0.289; C 2.936 -1.352 -2.514; C 2.242 -0.098 -1.968; N 0.797 -0.166 -1.919; C 0.162 -0.239 -3.208; H 2.655 -1.548 -3.562; H 4.035 -1.240 -2.478; H 2.650 -2.227 -1.911; H 2.616 0.068 -0.938; H 2.573 0.785 -2.565; H 0.338 -1.200 -3.740; H -0.929 -0.120 -3.098; H 0.504 0.574 -3.887; C 1.230 3.742 1.066; C 1.725 2.357 0.632; N 1.078 1.240 1.287; C 1.346 1.151 2.699; H 0.145 3.820 0.891; H 1.420 3.925 2.137; H 1.738 4.539 0.494; H 1.552 2.267 -0.459; H 2.831 2.309 0.776; H 2.438 1.186 2.915; H 0.977 0.190 3.092; H 0.871 1.960 3.297"}}], "notes_on_the_results": {"doubts": ["The methods disagree on the spin of Zr(NEtMe)2: the triplet is lower in r²SCAN-D4, by up to 0.03 eV. The relaxed Zr(NEtMe)2 is taken as the singlet in every method.", "In ωB97M-V, Zr(NEtMe)2 is a mixture of spins (⟨S²⟩ is 0.55, against 0.00 for a pure singlet), and no energy is corrected for that.", "In the reference determinant of B2GP-PLYP-D3(BJ), Zr(NEtMe)2⁻ is a mixture of spins (⟨S²⟩ is 1.06, against 0.75 for a pure doublet), which makes B2GP-PLYP-D3(BJ) less sure.", "Zr(NEtMe)3⁻ holds its electron so weakly that more diffuse functions might bind it markedly more."]}, "run_times": ["ωB97X-D3(BJ) relaxations of a neutral species, with its vibrations, and its single points in four functionals and with spin–orbit coupling, and its ions at that structure, its Hartree–Fock orbitals and its dipole in small fields, in PySCF, 2 runs (25 to 37 atoms): 2,216 to 5,562 s each on 16 vCPUs (AMD EPYC).", "search over the ions' shapes, conformers and spins, with the learned potential OrbMol-v2, 3 runs (12 to 37 atoms): 121 to 326 s each on 4 vCPUs (AMD EPYC, Intel Xeon).", "ωB97X-D3(BJ) relaxations of a cation, with its vibrations, and its single points in four functionals and with spin–orbit coupling, in PySCF, 2 runs (25 to 37 atoms): 1,217 to 3,956 s each on 16 vCPUs (AMD EPYC).", "ωB97X-D3(BJ) relaxations of an anion, with its vibrations, and its single points in four functionals and with spin–orbit coupling, in PySCF, 2 runs (25 to 37 atoms): 3,143 to 6,628 s each on 16 vCPUs (AMD EPYC).", "search over shapes, conformers and spins, with the learned potential OrbMol-v2 (25 atoms): 168 s on 4 vCPUs (AMD EPYC).", "ωB97X-D3(BJ) relaxations of a neutral species, with its vibrations, and its single points in four functionals and with spin–orbit coupling, and its ions at that structure, its Hartree–Fock orbitals and its dipole in small fields, in PySCF (12 atoms): 809 s on 4 vCPUs (AMD EPYC).", "ωB97X-D3(BJ) relaxations of a cation, with its vibrations, and its single points in four functionals and with spin–orbit coupling, in PySCF (12 atoms): 528 s on 4 vCPUs (AMD EPYC).", "ωB97X-D3(BJ) relaxations of an anion, with its vibrations, and its single points in four functionals and with spin–orbit coupling, in PySCF (12 atoms): 595 s on 4 vCPUs (AMD EPYC)."]}